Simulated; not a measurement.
{"formula": "TiRh3Zn2", "space_group": "Cmmm", "property": "optical response and colour of a metal", "method": {"name": "r²SCAN", "program": "dft", "known_error": "In our tests on 21 metals, its reflectance near 633 nm missed the measured one by 4 percentage points in the median, but by 19 to 28 in copper, TiN and AuAl₂, and in an earlier test by 38 in VN."}, "notes": ["The spectrum is that of independent particles, without local fields or spin–orbit coupling. The free electrons' damping isn't calculated, but taken as 0.1 eV. The transitions between bands are smeared by 0.1 eV, and their lifetimes, which would smooth peaks and dips, are left out.", "A reflectance is a flat surface's at normal incidence, and the colour is that of its mirror reflection in daylight. They and ε are means over polarisations. The film is free-standing and has that mean ε, and the sunlight is AM1.5G. The sphere is far smaller than the wavelength, and a value for a range is a mean over photon energy. The dip is the lowest clear local minimum from 390 to 750 nm, and its place is only rough.", "The lowest plasmon is taken as the first energy at which ε₁ rises through zero with an ε₂ under 2, or under 5 if that zero is sharp. The strongest peak of energy loss can lie far higher. Over 8 eV ε₁ often grazes zero, so the plasmon can be many eV wide, and another zero could have counted. Its energy hasn't been tested against measurement."], "values": {"unscreened_plasma_energy_of_free_electrons_eV": 3.59, "least_unscreened_plasma_energy_over_polarisations_eV": 3.27, "polarisation_of_plasmon_and_onset": "along a", "lowest_plasmon_eV": 13.26, "interband_onset_eV": null, "reflectance_percent": {"450 nm": 52, "550 nm": 49, "633 nm": 51, "650 nm": 51}, "permittivity_at_633_nm": {"ε1": 6.6, "ε2": 22}, "dip_in_reflectance": {"wavelength_nm": 550, "reflectance_percent": 49}, "interband_ε2": {"0.5 eV": 44, "0.75 eV": 41, "1 eV": 37, "1.25 eV": 26, "1.5 eV": 21, "2 eV": 21, "3 eV": 26, "5 eV": 8.6}, "colour_CIELAB": {"L*": 76, "a*": 2, "b*": -3, "C*": 3}, "sunlight_absorbed_by_an_opaque_piece_percent": 45, "daylight_through_a_10_nm_film_percent": 21, "width_of_hyperbolic_range_eV": 0.0, "absorption_of_a_small_sphere_in_water_um2_per_um3": {"400 to 700 nm": 9.4, "700 to 1350 nm": 5.0}, "mean_interband_ε2_from_800_to_2500_nm": 34}, "structure": {"cell": {"a": 4.269, "b": 12.802, "c": 5.994}, "sites": [["Ti", "4i", 0, 0.1609, 0], ["Rh", "4k", 0, 0, 0.254], ["Rh", "8n", 0, 0.3316, 0.2483], ["Zn", "2b", 0.5, 0, 0], ["Zn", "2c", 0.5, 0, 0.5], ["Zn", "4j", 0, 0.1678, 0.5]], "relaxed_in": "r²SCAN", "starting_structure": "a calculated one from the Alexandria database"}, "ground_state": {"method": "r²SCAN", "program": "dft", "energy_above_hull_meV_per_atom": 0, "magnetic_order": "none"}, "notes_on_the_results": {"notes": ["The free electrons' plasma energy is 3.59 eV (4.0 along a, 3.5 along b and 3.3 along c). The plasmon is given for light polarised along a, where the crystal conducts best. That polarisation's ε₁ first rises through zero at 0.67 eV, but with an ε₂ of 39 that is too damped to count as a plasmon. The lowest zero that is sharp, or has little loss, is the plasmon at 13.26 eV.", "Up to 8 eV, the mean ε₂ of the transitions between bands has a local peak of 26 at 3.0 eV. For light polarised along a, the ε₂ of the transitions between bands is already over 1 at 0.3 eV, the lowest energy that is looked at, so no onset is given. A clear window, in which it stays under 1 just above the plasmon, is looked for only where the plasmon lies under 5 eV.", "At 633 nm, depending on the polarisation, it reflects 49% along a, 49% along b and 55% along c, a contrast of 7 points by the unrounded values.", "The absorption of a small sphere of it in water has no strong, clear peak between 0.5 and 5 eV, but rises to 62 μm² per μm³ by 5 eV. The sphere's plasmon needs ε₁ near −3.5 and a small ε₂.", "From 0.51 eV to 0.85 eV, ε₁ is negative for one polarisation and positive for another, and that is the widest of several such stretches. But to count as hyperbolic it has to be larger in size than ε₂ in both, and no such range is 0.05 eV wide. Within that stretch it comes nearest at 0.60 eV, where ε is −6.3 + 38i along a, −13 + 55i along b and 13 + 56i along c."]}, "run_times": {"this_property": ["r²SCAN single point with independent-particle optics (12 atoms, 420 k-points, 210-point k-mesh for the optics, 180 bands, k·p interpolation between the k-points): 89 s on 4 vCPUs (AMD EPYC)."]}}